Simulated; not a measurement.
{"formula": "CaZn2", "space_group": "Imma", "property": "relaxed structure and ground state", "method": {"name": "PBEsol", "program": "dft", "in_general": "The crystal is relaxed with density functional theory in a plane-wave PAW code, using PBEsol, a GGA functional, with spin. DFT starts from a learned potential's guess (PET-MAD or PET-OMat) where that lies near the starting structure, and from the starting structure too where the guess goes far. A few collinear magnetic orders are tried wherever a moment survives, and the relaxation keeps the starting symmetry unless such an order lowers it. All this is at 0 K, for perfectly ordered crystals, without zero-point energy, spin–orbit coupling, a Hubbard U or long-range dispersion forces."}, "structure": {"cell": {"a": 4.509, "b": 7.245, "c": 7.372}, "sites": [["Ca", "4e", 0, 0.25, 0.0524], ["Zn", "8h", 0, 0.0636, 0.6636]], "relaxed_in": "PBEsol", "starting_structure": "a calculated one from the Materials Project", "before_relaxation": {"space_group": "Imma", "cell": {"a": 4.549, "b": 7.343, "c": 7.431}, "sites": [["Ca", "4e", 0, 0.25, 0.0527], ["Zn", "8h", 0, 0.0642, 0.6635]]}}, "values": {"volume_Å3_per_atom": 20.07, "density_g_per_cm3": 4.71, "formation_energy_eV_per_atom": -0.285, "band_gap_eV": 0.0, "magnetic_order": "none"}, "notes_on_the_results": {"notes": ["Relaxed CaZn₂: space group Imma, 6 atoms in the primitive cell, 20.07 Å³ per atom, 4.71 g/cm³", "Neighbours: Ca has 12 Zn at 3.07 to 3.30 Å and 4 Ca (2 at 3.68 and 2 at 3.70 Å). Zn has 4 Zn (1 at 2.58, 2 at 2.59 and 1 at 2.70 Å) and 6 Ca at 3.07 to 3.30 Å.", "Formation energy: −0.285 eV per atom, from fcc Ca (space group Fm-3m) and hcp Zn (space group P6_3/mmc).", "Magnetism: no moments. No lower state came from starting with parallel or opposed spins.", "Band gap (PBEsol): none, so it is a metal. The density of states at the Fermi level, averaged over about 0.1 eV, is 0.50 per eV per atom."]}, "run_times": {"this_calculation": ["PBEsol single point, 11 runs: from 3 s (6 atoms, 256 k-points, light settings) to 13 s (12 atoms, 128 k-points, spin-polarised, light settings) on 4 vCPUs (AMD EPYC), summing to 87 s.", "PBEsol relaxation (6 atoms, 320 k-points, 5 steps): 9 s on 4 vCPUs (AMD EPYC).", "PBEsol relaxation (6 atoms, 768 k-points, 4 steps): 5 s on 16 vCPUs (AMD EPYC).", "PBEsol single point with band energies (6 atoms, 360 k-points, bands at 317 k-points): 10 s on 4 vCPUs (AMD EPYC).", "Together these used 8.4 vCPU-minutes."]}}